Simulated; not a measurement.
{"material": "W(110) on YSi(010) (CrB structure)", "family": "metal films on silicides and a germanide", "design": {"metal": "W(110)", "substrate": "YSi(010)"}, "interface": "W(110) on YSi(010) (CrB structure)", "metal_structure": "bcc", "model": "A clean film on a clean face, at 0 K. It is strained to a common cell with at least six of its atoms to a layer, and never to a smaller one or a multiple of that, even where the two lattices match, so it usually meets the face at many different sites. The work of adhesion is the work to part them, or twice the metal's surface energy if that is less. The contact angle follows from it by the Young–Dupré equation.", "method": "r²SCAN+rVV10 with PAW at 450 eV, in the DFT code. The learned potential PET-MAD searched for the face's reconstruction and the film's placing, and DFT relaxed the lowest that it found, with the ceramic's lower half held and the film's outer layers rigid. There is no dipole correction. Each material's crystal and surface energy, and an insulator's band edges, were calculated once beforehand, and aren't among this design's timed runs.", "check_against_measurements": {"summary": "No measurement of wetting was found for these crystals, so the values are unchecked. On insulating oxides and halides, the same method's changes were 0.73 J/m² off, against 0.84 for predicting none.", "properties": {}}, "work_of_adhesion_J_per_m2": 2.81, "work_to_part_J_per_m2": 2.81, "work_to_part_before_sides_relax_J_per_m2": 3.49, "work_to_part_by_PET_MAD_J_per_m2": 2.28, "given_back_as_sides_relax_J_per_m2": {"film": 0.22, "ceramic": 0.46}, "contact_angle_degrees": 106, "metal_surface_energy_J_per_m2": 3.91, "ceramic_surface_energy_mean_of_both_faces_J_per_m2": 1.23, "first_layer_above_highest_ceramic_atom_angstrom": 1.85, "first_layer_to_nearest_ceramic_atom": {"W–Y": {"least_angstrom": 2.76, "mean_angstrom": 3.11, "film_atoms": 14, "film_atoms_near_the_least": 8, "near_means_within_angstrom": 0.35}, "W–Si": {"least_angstrom": 2.51, "mean_angstrom": 3.14, "film_atoms": 14, "film_atoms_near_the_least": 6, "near_means_within_angstrom": 0.35}}, "in_the_top_angstrom_of_a_cell_of_the_bare_face": "1 Y and 1 Si", "area_angstrom2": 98.3, "film_principal_strains": [0.0188, -0.0245], "angle_as_laid_between_film_shortest_in_plane_bond_and_face_shortest_repeat_degrees": 6.4, "k_mesh": [3, 2, 1], "crystals": ["YSi is indexed in Cmcm, with a = 4.275 Å, b = 10.536 Å, c = 3.833 Å, as DFT relaxed it. It started from the Materials Project's entry mp-9972, which PET-MAD relaxed first."], "structure_relaxed_by_PET_MAD": {"cell_angstrom": [[-4.275, 7.666, 0.0], [-8.55, -7.666, 0.0], [0.0, 0.0, 28.439]], "elements": ["Y", "Y", "Y", "Y", "Y", "Y", "Si", "Si", "Si", "Si", "Si", "Si", "Si", "Si", "Si", "Si", "Si", "Si", "Y", "Y", "Y", "Y", "Y", "Y", "Y", "Y", "Y", "Y", "Y", "Y", "Si", "Si", "Si", "Si", "Si", "Si", "Si", "Si", "Si", "Si", "Si", "Si", "Y", "Y", "Y", "Y", "Y", "Y", "W", "W", "W", "W", "W", "W", "W", "W", "W", "W", "W", "W", "W", "W", "W", "W", "W", "W", "W", "W", "W", "W", "W", "W", "W", "W", "W", "W", "W", "W", "W", "W", "W", "W", "W", "W", "W", "W", "W", "W", "W", "W", "W", "W", "W", "W", "W", "W", "W", "W", "W", "W", "W", "W", "W", "W"], "positions_angstrom": [[-4.275, -0.958, 5.5], [-8.55, -0.958, 5.5], [-8.55, -4.792, 5.5], [-4.275, 2.875, 5.5], [-8.55, 2.875, 5.5], [-4.275, 6.708, 5.5], [-6.413, -2.875, 6.094], [-10.688, -2.875, 6.094], [-2.138, 0.958, 6.094], [-6.413, 0.958, 6.094], [-10.688, 0.958, 6.094], [-6.413, 4.791, 6.094], [-6.413, -0.958, 7.699], [-10.688, -0.958, 7.699], [-2.138, 2.875, 7.699], [-6.413, 2.875, 7.699], [-6.413, -4.791, 7.699], [-2.138, -0.958, 7.699], [-4.275, -2.875, 8.384], [-8.55, -2.875, 8.384], [-8.55, -6.708, 8.384], [-4.275, 0.958, 8.384], [-8.55, 0.958, 8.384], [-4.275, 4.791, 8.384], [-6.407, -0.957, 10.733], [-10.69, -0.95, 10.683], [-2.137, 2.872, 10.685], [-6.422, 2.857, 10.745], [-6.403, -4.777, 10.731], [-2.142, -0.974, 10.694], [-4.268, -2.876, 11.429], [-8.568, -2.856, 11.398], [-8.553, -6.699, 11.333], [-4.255, 0.953, 11.408], [-8.56, 0.956, 11.417], [-4.272, 4.764, 11.374], [-4.272, -0.953, 13.039], [-8.571, -0.948, 13.018], [-8.576, -4.775, 12.963], [-4.248, 2.855, 13.023], [-8.54, 2.862, 13.14], [-4.272, 6.705, 12.877], [-6.444, -2.905, 13.658], [-10.702, -2.834, 13.616], [-2.118, 0.909, 13.618], [-6.395, 0.94, 13.67], [-10.698, 0.962, 13.63], [-6.402, 4.836, 13.655], [-6.012, 3.391, 16.309], [-8.148, 7.216, 16.034], [-8.434, 4.494, 16.192], [-8.736, 1.782, 16.105], [-10.574, 8.339, 16.418], [-10.842, 5.62, 16.371], [-11.187, 2.844, 16.28], [-11.511, 0.059, 16.302], [-13.28, 6.691, 16.011], [-13.583, 3.966, 16.214], [-13.89, 1.259, 16.311], [-5.656, 6.195, 16.277], [-16.105, 5.013, 16.314], [-7.85, 9.978, 16.117], [-4.605, 4.222, 18.474], [-6.768, 8.07, 18.438], [-7.066, 5.343, 18.442], [-7.379, 2.596, 18.468], [-9.166, 9.149, 18.469], [-9.473, 6.411, 18.474], [-9.79, 3.664, 18.457], [-10.095, 0.926, 18.43], [-11.973, 7.523, 18.473], [-12.265, 4.785, 18.462], [-12.557, 2.039, 18.479], [-12.858, -0.699, 18.488], [-14.672, 5.866, 18.454], [-14.998, 3.131, 18.461], [-5.99, 3.408, 20.704], [-8.128, 7.241, 20.704], [-8.433, 4.503, 20.704], [-8.739, 1.765, 20.704], [-10.571, 8.336, 20.704], [-10.876, 5.598, 20.704], [-11.182, 2.86, 20.704], [-11.487, 0.122, 20.704], [-13.319, 6.693, 20.704], [-13.624, 3.955, 20.704], [-13.93, 1.217, 20.704], [-5.685, 6.146, 20.704], [-16.067, 5.05, 20.704], [-7.822, 9.979, 20.704], [-4.616, 4.229, 22.939], [-6.754, 8.062, 22.939], [-7.059, 5.324, 22.939], [-7.364, 2.586, 22.939], [-9.197, 9.157, 22.939], [-9.502, 6.419, 22.939], [-9.807, 3.681, 22.939], [-10.113, 0.943, 22.939], [-11.945, 7.514, 22.939], [-12.25, 4.776, 22.939], [-12.556, 2.039, 22.939], [-12.861, -0.699, 22.939], [-14.693, 5.872, 22.939], [-14.998, 3.134, 22.939]]}, "structure_relaxed_by_DFT": {"cell_angstrom": [[-4.275, 7.666, 0.0], [-8.55, -7.666, 0.0], [0.0, 0.0, 28.439]], "elements": ["Y", "Y", "Y", "Y", "Y", "Y", "Si", "Si", "Si", "Si", "Si", "Si", "Si", "Si", "Si", "Si", "Si", "Si", "Y", "Y", "Y", "Y", "Y", "Y", "Y", "Y", "Y", "Y", "Y", "Y", "Si", "Si", "Si", "Si", "Si", "Si", "Si", "Si", "Si", "Si", "Si", "Si", "Y", "Y", "Y", "Y", "Y", "Y", "W", "W", "W", "W", "W", "W", "W", "W", "W", "W", "W", "W", "W", "W", "W", "W", "W", "W", "W", "W", "W", "W", "W", "W", "W", "W", "W", "W", "W", "W", "W", "W", "W", "W", "W", "W", "W", "W", "W", "W", "W", "W", "W", "W", "W", "W", "W", "W", "W", "W", "W", "W", "W", "W", "W", "W"], "positions_angstrom": [[-4.275, -0.958, 5.5], [-8.55, -0.958, 5.5], [-8.55, -4.792, 5.5], [-4.275, 2.875, 5.5], [-8.55, 2.875, 5.5], [-4.275, 6.708, 5.5], [-6.413, -2.875, 6.094], [-10.688, -2.875, 6.094], [-2.138, 0.958, 6.094], [-6.413, 0.958, 6.094], [-10.688, 0.958, 6.094], [-6.413, 4.791, 6.094], [-6.413, -0.958, 7.699], [-10.688, -0.958, 7.699], [-2.138, 2.875, 7.699], [-6.413, 2.875, 7.699], [-6.413, -4.791, 7.699], [-2.138, -0.958, 7.699], [-4.275, -2.875, 8.384], [-8.55, -2.875, 8.384], [-8.55, -6.708, 8.384], [-4.275, 0.958, 8.384], [-8.55, 0.958, 8.384], [-4.275, 4.791, 8.384], [-6.422, -0.962, 10.72], [-10.709, -0.953, 10.682], [-2.098, 2.862, 10.69], [-6.397, 2.866, 10.726], [-6.44, -4.77, 10.701], [-2.104, -1.001, 10.693], [-4.272, -2.884, 11.411], [-8.563, -2.812, 11.404], [-8.546, -6.731, 11.238], [-4.258, 0.908, 11.377], [-8.558, 0.994, 11.381], [-4.251, 4.72, 11.416], [-4.255, -0.994, 13.005], [-8.608, -0.9, 12.972], [-8.601, -4.847, 14.273], [-4.199, 2.808, 12.979], [-8.563, 2.872, 13.026], [-4.227, 6.756, 14.354], [-6.484, -2.902, 13.645], [-10.671, -2.855, 13.585], [-2.136, 0.85, 13.522], [-6.398, 0.946, 13.632], [-10.712, 1.028, 13.548], [-6.342, 4.799, 13.648], [-6.089, 3.545, 16.322], [-8.246, 7.373, 16.031], [-8.506, 4.674, 16.204], [-8.77, 1.979, 16.048], [-10.638, 8.509, 16.392], [-10.915, 5.804, 16.343], [-11.225, 3.01, 16.244], [-11.529, 0.25, 16.27], [-13.322, 6.897, 16.022], [-13.66, 4.199, 16.248], [-13.965, 1.414, 16.212], [-5.795, 6.342, 16.272], [-16.197, 5.173, 16.253], [-7.932, 10.133, 16.045], [-4.679, 4.393, 18.449], [-6.832, 8.243, 18.401], [-7.142, 5.503, 18.443], [-7.441, 2.765, 18.446], [-9.233, 9.319, 18.443], [-9.552, 6.588, 18.451], [-9.858, 3.845, 18.44], [-10.16, 1.111, 18.409], [-12.034, 7.7, 18.448], [-12.318, 4.96, 18.45], [-12.62, 2.211, 18.439], [-12.929, -0.526, 18.455], [-14.744, 6.049, 18.434], [-15.076, 3.293, 18.424], [-6.055, 3.58, 20.68], [-8.192, 7.413, 20.68], [-8.498, 4.675, 20.68], [-8.803, 1.937, 20.68], [-10.635, 8.508, 20.68], [-10.94, 5.77, 20.68], [-11.246, 3.033, 20.68], [-11.551, 0.295, 20.68], [-13.383, 6.866, 20.68], [-13.689, 4.128, 20.68], [-13.994, 1.39, 20.68], [-5.749, 6.318, 20.68], [-16.131, 5.223, 20.68], [-7.887, 10.151, 20.68], [-4.68, 4.402, 22.915], [-6.818, 8.235, 22.915], [-7.123, 5.497, 22.915], [-7.429, 2.759, 22.915], [-9.261, 9.33, 22.915], [-9.566, 6.592, 22.915], [-9.872, 3.854, 22.915], [-10.177, 1.116, 22.915], [-12.009, 7.687, 22.915], [-12.314, 4.949, 22.915], [-12.62, 2.211, 22.915], [-12.925, -0.527, 22.915], [-14.757, 6.044, 22.915], [-15.063, 3.306, 22.915]]}, "notes_on_the_results": {"warnings": ["The ceramic's top, from which the height is taken, is at its highest Si, and 0.78 Å above the bare face's. Of the atoms in its outer 1 Å, 2 of 6 Si have risen by 1.29 to 1.38 Å. The rest have kept their heights within 0.1 Å.", "The ceramic itself would cleave for less than the work of adhesion, at 2.47 J/m²."]}, "run_times": ["search of a film's placings with PET-MAD (104 atoms): 80 s on 16 vCPUs (AMD EPYC).", "r²SCAN+rVV10 relaxation of a slab, 5 runs (48 to 104 atoms): 21 to 863 s each on 16 vCPUs (AMD EPYC)."]}